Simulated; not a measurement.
{"material": "monolayer WSe₂ on Pt₃Sn(111)", "family": "contacts to monolayer semiconductors", "design": {"channel": "WSe2", "contact": "Pt3Sn", "face": null}, "system": "monolayer WSe₂ on Pt₃Sn(111)", "channel": "WSe₂", "contact": "Pt₃Sn", "contact_structure": "L1₂", "contact_face": "(111)", "method": "One unstrained sheet on a slab of the contact, relaxed in r²SCAN+rVV10 by our DFT code, with 0.1 eV of Gaussian smearing, from a structure that the learned potential PET-MAD had chosen and relaxed. The free sheet's HSE06 band edges, with spin–orbit shifts from r²SCAN in VASP, are placed by the electrostatic potential at the sheet's innermost atoms. The values are the cells' weighted mean.", "check_against_measurements": {"summary": "Against published spectra of 18 monolayers on clean conductors (such as those of Bruix et al.), hole barriers were 0.20 eV off (root mean square, and 0.64 at worst), and the change from one channel to another 0.13 eV off, while three monolayer transistors' electron barriers (Xing et al. and Liu et al.) were 0.16 to 0.63 eV under the calculated ones. The change from one contact to another is much less sure: in those spectra it was 0.23 eV off, no better than predicting no change (0.20), and in devices, mostly of thicker flakes that were calculated as one sheet, it was 0.34 eV off against 0.42, a gain that rests on one laboratory's series, with only 5 of 14 large calculated changes measured at half their size or more. One more measured contact gave no result, as its relaxation didn't settle. A later comparison, with one spectrum each of MoSSe, WSSe, PtTe₂, phosphorene, arsenene and PbI₂ (such as that of Sakano et al.), was worse: their hole barriers were 0.38 eV off (0.73 for phosphorene), and a change of channel 0.41 eV, against 0.73 for predicting none. Beyond those, only the dichalcogenides of Mo and W, PtSe₂, InSe and GaSe were compared. The other properties, the metallic compounds and most of the other contacts weren't.", "properties": {"electron barrier": {"bar": "missed, with an error of 0.23 eV in a change of contact in spectra, against 0.20 for predicting no change, though it met the bar in devices and, over all the spectra, for a change of channel", "least_change_taken_as_resolved": "0.45 eV"}, "hole barrier": {"bar": "missed, with an error of 0.23 eV in a change of contact in spectra, against 0.20 for predicting no change, though it met the bar in devices and, over all the spectra, for a change of channel", "least_change_taken_as_resolved": "0.45 eV"}}, "failed": {"a barrier's change between two contacts, against spectra": "an error in a change of 0.23 eV, against a bar of 0.40 and 0.20 for predicting no change, though it beat that against devices"}}, "limits": "This is an ideal, clean and static contact to an undoped sheet, unlike a metal that is evaporated straight onto one. The free sheet's edges are moved rigidly, which leaves out the contact's screening of the gap and the mixing of their states. Barriers read from transistors can be far lower. Only pure Fe, Co and Ni have spin, and no charge density wave is looked for, though a contact's free top layer can relax into one. The sheet can shift one thin slab's work function by up to about 0.3 eV.", "definitions": "The electron barrier is the sheet's conduction edge less the Fermi level, and the hole barrier the Fermi level less its valence edge. The spacing is between the two facing planes of atoms. The work of separation parts the two without letting either relax.", "free_sheet": {"structure": "2H", "lattice_A": [3.299, 3.299], "ionisation_energy_eV": 5.229, "electron_affinity_eV": 3.48}, "values": {"electron_barrier_eV": 0.973, "hole_barrier_eV": 0.777, "work_function_of_slab_underside_eV": 5.253, "vacuum_level_change_on_adding_sheet_eV": -0.787, "rigid_work_of_separation_J_per_m2": 0.782, "spacing_between_outer_planes_A": 2.769}, "cells": [{"contact_thickness": "4 planes", "contact_strains": [0.0076, 0.0076], "area_A2": 28.27, "weight": 0.5, "values": {"electron_barrier_eV": 0.969, "hole_barrier_eV": 0.78, "work_function_of_slab_underside_eV": 5.266, "vacuum_level_change_on_adding_sheet_eV": -0.803, "rigid_work_of_separation_J_per_m2": 0.778, "spacing_between_outer_planes_A": 2.765}, "largest_force_eV_per_A": 0.023, "structure_from_learned_potential": {"cell_A": [[0.0, 5.714, 0.0], [-4.948, -2.857, 0.0], [0.0, 0.0, 27.091]], "symbols": ["W", "Se", "Se", "W", "Se", "Se", "W", "Se", "Se", "Pt", "Pt", "Pt", "Sn", "Pt", "Pt", "Pt", "Sn", "Pt", "Pt", "Pt", "Sn", "Pt", "Pt", "Pt", "Sn"], "positions_A": [[-8.263, -0.003, 18.426], [-8.272, 1.907, 20.091], [-8.22, 1.876, 16.754], [-4.965, -0.003, 18.395], [-4.964, 1.89, 20.091], [-4.963, 1.952, 16.752], [-6.613, 2.855, 18.427], [-6.603, 4.764, 20.091], [-6.657, 4.734, 16.751], [-0.014, -0.206, 14.138], [-2.291, 1.517, 14.14], [-2.644, 4.391, 14.133], [0.003, 2.854, 13.895], [-3.299, 0.0, 11.725], [-0.825, 4.285, 11.725], [-0.825, 1.428, 11.725], [-3.299, 2.857, 11.884], [-1.649, 2.857, 9.469], [-4.124, -1.428, 9.469], [-4.124, 1.428, 9.469], [-1.649, 0.0, 9.399], [0.0, 0.0, 7.209], [-2.474, 1.428, 7.209], [-2.474, -1.428, 7.209], [0.0, 2.857, 7.0]]}, "structure_after_dft": {"cell_A": [[0.0, 5.714, 0.0], [-4.948, -2.857, 0.0], [0.0, 0.0, 27.091]], "symbols": ["W", "Se", "Se", "W", "Se", "Se", "W", "Se", "Se", "Pt", "Pt", "Pt", "Sn", "Pt", "Pt", "Pt", "Sn", "Pt", "Pt", "Pt", "Sn", "Pt", "Pt", "Pt", "Sn"], "positions_A": [[-8.26, -0.002, 18.48], [-8.275, 1.904, 20.145], [-8.213, 1.882, 16.807], [-4.962, -0.002, 18.455], [-4.956, 1.89, 20.145], [-4.967, 1.954, 16.806], [-6.611, 2.855, 18.501], [-6.603, 4.771, 20.145], [-6.652, 4.729, 16.805], [-0.001, -0.151, 14.079], [-2.34, 1.499, 14.081], [-2.6, 4.36, 14.077], [0.003, 2.856, 13.926], [-3.299, 0.0, 11.709], [-0.825, 4.285, 11.709], [-0.825, 1.428, 11.709], [-3.299, 2.857, 11.822], [-1.649, 2.857, 9.458], [-4.124, -1.428, 9.458], [-4.124, 1.428, 9.458], [-1.649, 0.0, 9.365], [0.0, 0.0, 7.188], [-2.474, 1.428, 7.188], [-2.474, -1.428, 7.188], [0.0, 2.857, 6.985]]}}, {"contact_thickness": "5 planes", "contact_strains": [0.0076, 0.0076], "area_A2": 28.27, "weight": 0.5, "values": {"electron_barrier_eV": 0.976, "hole_barrier_eV": 0.774, "work_function_of_slab_underside_eV": 5.241, "vacuum_level_change_on_adding_sheet_eV": -0.771, "rigid_work_of_separation_J_per_m2": 0.786, "spacing_between_outer_planes_A": 2.772}, "largest_force_eV_per_A": 0.029, "structure_from_learned_potential": {"cell_A": [[0.0, 5.714, 0.0], [-4.948, -2.857, 0.0], [0.0, 0.0, 29.421]], "symbols": ["W", "Se", "Se", "W", "Se", "Se", "W", "Se", "Se", "Pt", "Pt", "Pt", "Sn", "Pt", "Pt", "Pt", "Sn", "Pt", "Pt", "Pt", "Sn", "Pt", "Pt", "Pt", "Sn", "Pt", "Pt", "Pt", "Sn"], "positions_A": [[-3.31, 2.854, 20.756], [-3.32, 4.764, 22.421], [-3.268, 4.734, 19.084], [-0.013, 2.855, 20.724], [-0.012, 4.748, 22.421], [-0.011, 4.809, 19.081], [-1.661, 5.712, 20.756], [-1.651, 7.621, 22.421], [-1.705, 7.592, 19.08], [-0.015, -0.21, 16.468], [-2.295, 1.516, 16.464], [-2.648, 4.388, 16.463], [-0.0, 2.852, 16.229], [-3.299, 0.0, 14.053], [-0.825, 4.285, 14.053], [-0.825, 1.428, 14.053], [-3.299, 2.857, 14.199], [-1.649, 2.857, 11.78], [-4.124, -1.428, 11.78], [-4.124, 1.428, 11.78], [-1.649, 0.0, 11.75], [0.0, 0.0, 9.494], [-2.474, 1.428, 9.494], [-2.474, -1.428, 9.494], [0.0, 2.857, 9.478], [-3.299, 0.0, 7.246], [-0.825, 4.285, 7.246], [-0.825, 1.428, 7.246], [-3.299, 2.857, 7.0]]}, "structure_after_dft": {"cell_A": [[0.0, 5.714, 0.0], [-4.948, -2.857, 0.0], [0.0, 0.0, 29.421]], "symbols": ["W", "Se", "Se", "W", "Se", "Se", "W", "Se", "Se", "Pt", "Pt", "Pt", "Sn", "Pt", "Pt", "Pt", "Sn", "Pt", "Pt", "Pt", "Sn", "Pt", "Pt", "Pt", "Sn", "Pt", "Pt", "Pt", "Sn"], "positions_A": [[-3.309, 2.856, 20.816], [-3.323, 4.762, 22.481], [-3.262, 4.74, 19.142], [-0.011, 2.856, 20.792], [-0.004, 4.748, 22.481], [-0.016, 4.811, 19.142], [-1.66, 5.713, 20.836], [-1.652, 7.628, 22.482], [-1.7, 7.587, 19.141], [-0.004, -0.152, 16.408], [-2.34, 1.499, 16.407], [-2.601, 4.362, 16.405], [0.002, 2.856, 16.261], [-3.299, 0.0, 14.03], [-0.825, 4.285, 14.03], [-0.825, 1.428, 14.03], [-3.299, 2.857, 14.159], [-1.649, 2.857, 11.768], [-4.124, -1.428, 11.768], [-4.124, 1.428, 11.768], [-1.649, 0.0, 11.726], [0.0, 0.0, 9.487], [-2.474, 1.428, 9.487], [-2.474, -1.428, 9.487], [0.0, 2.857, 9.424], [-3.299, 0.0, 7.223], [-0.825, 4.285, 7.223], [-0.825, 1.428, 7.223], [-3.299, 2.857, 6.981]]}}], "run_times": ["starting structure from the learned potential PET-MAD, 2 runs (25 to 29 atoms): 20 to 25 s each on 16 vCPUs (Intel Xeon).", "r²SCAN+rVV10 relaxation in our DFT code, 2 runs (25 to 29 atoms): 80 to 113 s each on 16 vCPUs (AMD EPYC).", "r²SCAN+rVV10 single point in our DFT code, 2 runs (25 to 29 atoms): 80 to 104 s each on 16 vCPUs (AMD EPYC, Intel Xeon).", "r²SCAN+rVV10 single points on the whole and its two parts in our DFT code, 2 runs (25 to 29 atoms): 88 to 89 s each on 16 vCPUs (AMD EPYC)."]}